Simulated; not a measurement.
{"formula": "BaAl4S7", "space_group": "Pmn2_1", "property": "doping limits", "method": {"name": "r²SCAN supercells of the charged native defects, at one k-point, corrected for their size, and set against HSE06's band edges", "program": "VASP 6.6.1, with our DFT code for the band edges and the permittivity, and pydefect 0.10.1 for the correction", "known_error": "Where two crystals' limits differed by 0.75 eV or more, the one with the lower value had reached the higher measured carrier density in 26 of 26 p-type pairs, mostly against three oxides, and 36 of 47 n-type ones, and in wide gaps the limits can be too hopeful by 0.7 eV or more."}, "notes": ["The limits are from vacancies of Ba, Al and S; interstitial Ba, Al and S; the antisites S on Ba, S on Al, Ba on S, Al on S and Al on Ba. Of the sites of S, only three were calculated. Net charges are in brackets, with any spin. With its electrons paired, each is taken at its usual charges, or, if it has none, at growing charges of both signs, up to one that is too great for it, and beyond 4 only as far as its ions' full charges lead. Unpaired electrons are tried where one of those states has a level for them. A listed state needn't be the defect's stable one anywhere in the gap, and at a high charge may include carriers that the host traps beside it. The supercell has 96 atoms, and its images lie 12.5 Å apart. There, at one mean-value k-point, away from Γ, VASP relaxed 108 defect structures with PBEsol, and then, with r²SCAN, each defect's best at each charge that it held. A relaxation stops, often at its first step in the second functional, once it is predicted to gain under 4 meV more in the first or 8 meV in the second, and that gain is counted. One that runs out of steps may have up to 50 meV left. The size correction (after Kumagai and Oba) uses a static permittivity of 11.4 to 14.5 by axis.", "A limit is the Fermi level at which the first of these native defects costs nothing, and says nothing of whether a dopant dissolves or is shallow.", "The remaining notes are on the crystal's structure and ground state.", "The gap in r²SCAN is typically 20 to 30% too narrow, by our tests."], "caution": "Some of these results are doubtful; see the notes after them.", "values": {"host_band_gap_eV": 4.15, "p_type_limit_above_valence_band_eV": 0.25, "n_type_limit_below_conduction_band_eV": 1.01, "growth_for_these_limits": "the best for each doping", "are_only_lower_bounds": true}, "structure": {"cell": {"a": 14.908, "b": 6.253, "c": 5.924}, "sites": [["Ba", "2a", 0, 0.1566, 0], ["Al", "4b", 0.1194, 0.6711, 0.4009], ["Al", "4b", 0.2479, 0.1848, 0.4179], ["S", "2a", 0, 0.856, 0.5152], ["S", "4b", 0.1168, 0.3283, 0.5058], ["S", "4b", 0.1193, 0.6939, 0.0232], ["S", "4b", 0.2511, 0.1672, 0.0286]], "relaxed_in": "r²SCAN", "starting_structure": "a measured one from the Crystallography Open Database"}, "ground_state": {"method": "r²SCAN", "program": "our DFT code", "energy_above_hull_meV_per_atom": 0, "magnetic_order": "none"}, "notes_on_the_results": {"notes": ["Aligned by the mean electrostatic potential, HSE06's valence-band top lies 0.46 eV below r²SCAN's, and its conduction-band bottom 0.11 eV above r²SCAN's, whose gap is 3.58 eV with the supercell's settings. The chemical potentials are bounded by the crystal's competing phases, calculated in our DFT code with r²SCAN at 0 K. Any lower form of its own formula is ignored.", "p-type limit: 0.25 eV, counted from the valence-band top into the gap. With the Fermi level there, Ba on S (4+) costs nothing. This is in the growth that favours p-type doping most, with chemical potentials, counted from the elements at 0 K, of −5.94 eV for Ba, −3.11 eV for Al and 0.00 eV for S, in equilibrium with elemental S and solid Al₂S₃ from the Materials Project.", "In that growth, with the Fermi level at the valence-band top, the formation energies, in the order in which the donors would pin it, are −1.01 eV for Ba on S (4+), −0.71 eV for interstitial Al (3+), −0.11 eV for the S vacancy (2+), −0.06 eV for S on Al (3+), 0.45 eV for S on Al (2+, spin 1/2), 0.48 eV for interstitial Al (2+, spin 1/2), 1.26 eV for Al on S (5+), 2.20 eV for Al on S (6+, spin 1/2), 0.46 eV for Al on Ba (+), 0.52 eV for S on Al (+), 1.58 eV for Ba on S (3+, spin 1/2), 1.18 eV for S on Ba (2+), 2.52 eV for Al on S (4+, spin 1/2), 1.53 eV for interstitial Ba (2+), 2.43 eV for Al on S (3+), 1.14 eV for S on Ba (+, spin 1/2), 3.87 eV for Al on S (2+, spin 1/2), 4.11 eV for Ba on S (2+), 2.77 eV for the S vacancy (+, spin 1/2), 4.73 eV for interstitial Ba (+, spin 1/2), 5.85 eV for Al on S (+) and 6.90 eV for Ba on S (+, spin 1/2). Where a defect costs more at a greater charge, by these energies it never takes that charge with the Fermi level in the gap. Ba on S (4+) has 10 S at 3.28 to 3.97 Å and 2 Al at 3.65 to 3.75 Å, where S had 2 Al at 2.23 Å and 3 S at 3.43 to 3.72 Å, and lies 0.5 Å off the site, and 2 Al atoms have moved 1.6 to 1.7 Å away from the defect's site.", "n-type limit: 1.01 eV, counted from the conduction-band bottom into the gap. With the Fermi level there, the Ba vacancy (2−) costs nothing. This is in the growth that favours n-type doping most, with chemical potentials, counted from the elements at 0 K, of −3.85 eV for Ba, 0.00 eV for Al and −2.08 eV for S, in equilibrium with elemental Al and solid BaAl₂S₄ (structure by analogy). The limit depends on how stable solid BaAl₂S₄ really is, for which only a predicted structure was used.", "In that growth, with the Fermi level at the conduction-band bottom, the formation energies, in the order in which the acceptors would pin it, are −2.02 eV for the Ba vacancy (2−), −1.78 eV for the Al vacancy (3−), −1.55 eV for S on Ba (4−), −0.01 eV for S on Ba (3−, spin 1/2), 0.08 eV for the S vacancy (2−), 0.26 eV for Al on S (3−), 0.45 eV for Al on S (4−, spin 1/2), 0.59 eV for the Al vacancy (2−, spin 1/2), 0.69 eV for interstitial S (2−), 0.85 eV for Al on S (2−, spin 1/2), 1.40 eV for S on Ba (2−), 0.79 eV for the S vacancy (−, spin 1/2), 1.13 eV for the Ba vacancy (−, spin 1/2), 6.31 eV for Ba on S (5−, spin 1/2), 5.90 eV for Ba on S (4−), 1.52 eV for Al on S (−), 5.66 eV for Ba on S (3−, spin 1/2), 2.50 eV for interstitial S (−, spin 1/2), 5.22 eV for Ba on S (2−), 3.57 eV for S on Ba (−, spin 1/2) and 6.10 eV for Ba on S (−, spin 1/2). Where a defect costs more at a greater charge, by these energies it never takes that charge with the Fermi level in the gap. Around the Ba vacancy (2−), its 12 nearest S (at first 3.40 to 3.80 Å away) move by up to 0.2 Å outwards.", "HSE06 often falls short in a gap this wide. DD-RSH-CAM, a hybrid whose exact exchange follows the crystal's screening in r²SCAN, puts the band edges 4.9 eV apart, by our DFT code and without spin–orbit coupling. With its edges in place of HSE06's, the same defects would give a p-type limit of 0.68 eV and an n-type limit of 1.36 eV. In our tests on four oxides and nitrides, published n-type limits lay within about 0.2 eV of DD-RSH-CAM's, and three p-type ones between the two hybrids'.", "S on Ba (4+) and S on Ba (3+) are left out, since each doesn't hold that charge here, and takes electrons from the valence band or from distant atoms. Whether a defect holds a charge was tested only in PBEsol or r²SCAN, so a state that is left out might be held with the Fermi level between r²SCAN's band edge and HSE06's. The p-type limit lies beyond r²SCAN's own band edge, so such a state could pin the Fermi level sooner. A hole or an electron in a wide orbital that is made of a band's own states is taken to move with that band's edge from r²SCAN to HSE06. The formation energies above include that change, which is 0.46 eV for Al on S (6+, spin 1/2).", "A self-trapped hole in the perfect crystal, which isn't counted here, costs nothing with the Fermi level 0.49 eV above the valence-band top, so by this method it pins the Fermi level there first."]}, "run_times": {"this_property": ["Our DFT code, r²SCAN single point (24 atoms, 18 k-points): 18 s on 4 vCPUs (AMD EPYC).", "Our DFT code, HSE06 single point with band energies (24 atoms, 12 k-points, bands at 3 k-points): 92 s on 16 vCPUs (AMD EPYC).", "Our DFT code, r²SCAN single point with band energies (24 atoms, 36 k-points, bands at 4 k-points): 26 s on 4 vCPUs (AMD EPYC).", "Our DFT code, r²SCAN DFPT Γ-point phonons, permittivity and Born charges with their ground state (24 atoms, 18 k-points, further k-points of its own for the field's response): 72 s on 16 vCPUs (AMD EPYC).", "Our DFT code, r²SCAN DFPT Γ-point phonons with their ground state (24 atoms, 72 k-points): 2.1 min on 16 vCPUs (AMD EPYC).", "pydefect, finite-size charge corrections, 151 runs: 2 to 4 s each on 4 vCPUs, summing to 7.6 min.", "Our DFT code, r²SCAN DFPT permittivity and Born charges with their ground state (24 atoms, 18 k-points, further k-points of its own for the field's response): 18 s on 16 vCPUs (AMD EPYC).", "Our DFT code, RPA@r²SCAN dielectric matrix at one q-point with its ground state (24 atoms, 2 k-points, 2,304 empty bands, 100 eV screening cutoff): 2.2 min on 16 vCPUs (AMD EPYC).", "Our DFT code, DD-RSH-CAM single point (24 atoms, 12 k-points): 2.4 min on 16 vCPUs (Intel Xeon).", "Our DFT code, DD-RSH-CAM's screened stand-in single point with band energies (24 atoms, 12 k-points, bands at 3 k-points): 2.4 min on 16 vCPUs (AMD EPYC).", "Its runs, timed or not, include those on the perfect crystal, and any on an element, but not those behind its hull of competing phases."]}}